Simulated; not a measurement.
{"formula": "AgScP2S6", "space_group": "P-31c", "property": "Seebeck coefficient against doping and temperature", "of": {"carriers": "electrons"}, "method": {"name": "Boltzmann equation at a constant relaxation time, on r²SCAN's bands with spin–orbit coupling and without rVV10", "program": "The DFT code and BoltzTraP2 26.3.1", "known_error": "In our only tests with gaps over 1 eV in r²SCAN, on three oxides and TiCoSb, whose gaps reach 2.2 eV, it fell short of all 14 measured coefficients, typically by a third. Our checks add no k-points between the lines that a note describes, so a value can occasionally be off by several times what they show, above all where many bands cross near an edge, as in a supercell."}, "notes": ["Each mass is that of one parabolic band with as many electrons and the same conductivity or Seebeck coefficient.", "The values without an axis are for grains of all orientations side by side.", "While one sign of carrier conducts, the coefficient depends on how the relaxation time changes with energy, and not on its length. The second set of values has scattering in proportion to the density of states, which in doped crystals missed measurements by more, nearly always falling short, and sometimes had the wrong sign.", "Doping only moves the Fermi level in the static crystal's bands, which is crude at 10²¹ per cm³. Phonon drag and polarons are left out, and whether the crystal can be so doped or so heated isn't calculated.", "The remaining notes are on the crystal's structure and ground state.", "r²SCAN+rVV10 puts Cu's and Ag's filled d levels too high, so such a compound's gap is typically 0.6 to 1.1 eV too narrow, and can close."], "caution": "Some of these results are doubtful; see the notes after them.", "structure": {"cell": {"a": 6.163, "c": 12.914}, "sites": [["Ag", "2c", "1/3", "2/3", 0.25], ["Sc", "2a", 0, 0, 0.25], ["P", "4f", "1/3", "2/3", 0.6644], ["S", "12i", 0.0303, 0.3383, 0.6209]], "relaxed_in": "r²SCAN+rVV10", "starting_structure": "a measured one from the Crystallography Open Database"}, "values": {"net_doping_per_cm3": [1e+18, 1e+19, 1e+20, 1e+21], "seebeck_coefficient_microvolt_per_K": {"300 K": [-739, -541, -342, -140], "600 K": [-777, -578, -380, -176], "900 K": [-800, -601, -403, -201]}, "seebeck_coefficient_with_scattering_by_density_of_states_microvolt_per_K": {"300 K": [-738, -540, -342, -140], "600 K": [-774, -576, -377, -173], "900 K": [-793, -595, -396, -193]}, "seebeck_coefficient_by_axis_microvolt_per_K": {"a": {"300 K": [-743, -545, -346, -143], "600 K": [-779, -581, -382, -178], "900 K": [-801, -603, -404, -202]}, "c": {"300 K": [null, null, null, null], "600 K": [null, null, null, null], "900 K": [null, null, null, null]}}, "conductivity_over_relaxation_time_1e18_per_ohm_m_s": {"300 K": [0.009, 0.09, 0.9, 9.1], "600 K": [0.0083, 0.083, 0.83, 8.0], "900 K": [0.0071, 0.071, 0.71, 6.7]}, "conductivity_over_relaxation_time_by_axis_1e18_per_ohm_m_s": {"a": {"300 K": [0.012, 0.12, 1.2, 13], "600 K": [0.011, 0.11, 1.1, 11], "900 K": [0.0099, 0.099, 0.98, 9.3]}, "c": {"300 K": [null, null, null, null], "600 K": [null, null, null, null], "900 K": [null, null, null, null]}}, "fermi_level_above_the_conduction_band_bottom_eV": {"300 K": [-0.17, -0.11, -0.05, 0.03], "600 K": [-0.37, -0.25, -0.13, 0.0], "900 K": [-0.59, -0.42, -0.24, -0.04]}, "conductivity_mass_in_electron_masses": {"300 K": [3.1, 3.1, 3.1, 3.1], "600 K": [3.4, 3.4, 3.4, 3.5], "900 K": [4.0, 4.0, 4.0, 4.2]}, "seebeck_mass_in_electron_masses": {"300 K": [6.7, 6.7, 6.6, 5.6], "600 K": [4.5, 4.5, 4.4, 3.9], "900 K": [3.6, 3.6, 3.5, 3.2]}, "highest_power_factor_over_relaxation_time_1e10_W_per_m_K2_s": {"300 K": 19, "600 K": 25, "900 K": 27}, "doping_at_that_power_factor_per_cm3": {"300 K": 7e+20, "600 K": 9e+20, "900 K": 1e+21}, "seebeck_coefficient_at_that_power_factor_microvolt_per_K": {"300 K": -175, "600 K": -190, "900 K": -201}, "gap_of_these_bands_eV": 2.15}, "ground_state": {"method": "r²SCAN+rVV10", "program": "dft", "energy_above_hull_meV_per_atom": 0, "magnetic_order": "none"}, "notes_on_the_results": {"notes": ["The bands have a gap of 2.15 eV, against a gap of 2.16 eV without spin–orbit coupling.", "The sums count the calculated bands' states within 1.2 eV of the band edges, with BoltzTraP2's limit on the Fermi function's argument (fd._FD_XMAX) set to 60. For the second set, our script finds the mean squared velocity at each energy in bins of 0.005 meV, on up to eight randomly shifted k-meshes.", "BoltzTraP2 interpolated the bands from 174 k-points that symmetry leaves distinct, and misses further points near the edges by about 3 meV. The crystal's lattice planes lie up to 12.9 Å apart, so each k-point near a band edge was put on a line of 12 across the zone, at right angles to those planes. As a check, the sums were repeated with lines of half as many, and with a Fourier series that is smoother from one line to the next, each time with other random shifts. That changes the given tables of Seebeck coefficients and conductivities by 2% or less, with a coefficient's size taken as at least 86 μV/K and at most 500. Any that it changes by over 5%, or doesn't give, is null, as is an axis's coefficient wherever its conductivity is. So is any mass or power factor that rests on one, or itself changes by over 10%, or whose best doping isn't settled.", "The highest power factor is sought among the dopings of 10¹⁷ to 10²¹ per cm³ that give the coefficient the carriers' own sign, and leave the Fermi level within 0.5 eV of the gap. At 900 K it is still rising at one of those limits."]}, "run_times": {"this_property": ["r²SCAN single point, 2 runs (20 atoms): 9 s (32 k-points) and 14 s (108 k-points) on 4 vCPUs (AMD EPYC).", "r²SCAN single point with band energies, 3 runs (20 atoms, 32 k-points): from 7 s (bands at 31 k-points) to 9 s (bands at 26 k-points) on 16 vCPUs (AMD EPYC), summing to 24 s.", "r²SCAN+SOC single point with band energies, 3 runs (20 atoms, 32 k-points): from 20 s (bands at 17 k-points) to 71 s (bands at 110 k-points) on 16 vCPUs, summing to 2.5 min.", "BoltzTraP2, band interpolation and Boltzmann transport, 3 runs (20 atoms, 16 bands): from 21 s (90 irreducible k-points) to 24 s (174 irreducible k-points) on 4 vCPUs (AMD EPYC), summing to 66 s.", "Together these used 53 vCPU-minutes."]}}